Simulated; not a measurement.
{"formula": "Hg2VO3(AsO4)", "space_group": "Cm", "property": "electric field gradients and quadrupole couplings", "method": {"name": "r²SCAN", "program": "dft", "known_error": "These runs use's own PAW data, which differ from the ground state's."}, "notes": ["The gradients are for atoms at rest. Vzz is the tensor's principal value of largest size. A coupling is the size of eQVzz/h, for the isotope's tabulated quadrupole moment Q (Stone, IAEA, INDC(NDS)-0833, 2021). A site's number counts its element's sites in the structure's order.", "Spin–orbit coupling is left out, which can move the gradients at and beside Hg. In our tests it moved some heavy elements' by next to nothing, and Bi's in Bi₂Se₃ by over half.", "We haven't compared a gradient at Hg with measurement, so the known error doesn't cover it.", "The remaining notes are on the crystal's structure and ground state.", "The gap in r²SCAN is typically 20 to 30% too narrow, by our tests."], "structure": {"cell": {"a": 7.298, "b": 9.067, "c": 4.953, "beta": 103.08}, "sites": [["Hg", "4b", 0, 0.2012, 0], ["V", "2a", 0.2863, 0, 0.5802], ["As", "2a", 0.7275, 0, 0.4105], ["O", "2a", 0.1193, 0, 0.2813], ["O", "2a", 0.5113, 0, 0.4923], ["O", "2a", 0.8905, 0, 0.71], ["O", "4b", 0.2391, 0.3453, 0.2268], ["O", "4b", 0.2671, 0.1524, 0.7686]], "relaxed_in": "r²SCAN", "starting_structure": "a calculated one from the Open Quantum Materials Database"}, "values": {"sites": {"Hg": {"Vzz_1e21_V_per_m2": 17.4, "asymmetry": 0.39, "Vzz_axis": "at 89° to its shortest bond (to O)", "isotope": "201Hg", "quadrupole_coupling_size_MHz": 163, "highest_NQR_line_MHz": 83.5}, "V": {"Vzz_1e21_V_per_m2": 4.56, "asymmetry": 0.33, "isotope": "51V", "quadrupole_coupling_size_MHz": 5.73, "highest_NQR_line_MHz": 1.22}, "As": {"Vzz_1e21_V_per_m2": 9.77, "asymmetry": 0.11, "isotope": "75As", "quadrupole_coupling_size_MHz": 73.4, "highest_NQR_line_MHz": 36.8}, "O1": {"Vzz_1e21_V_per_m2": -3.42, "asymmetry": 0.44, "isotope": "17O", "quadrupole_coupling_size_MHz": 2.11, "highest_NQR_line_MHz": 0.612}, "O2": {"Vzz_1e21_V_per_m2": 12.3, "asymmetry": 0.03, "isotope": "17O", "quadrupole_coupling_size_MHz": 7.58, "highest_NQR_line_MHz": 2.27}, "O3": {"Vzz_1e21_V_per_m2": 13.3, "asymmetry": 0.6, "isotope": "17O", "quadrupole_coupling_size_MHz": 8.21, "highest_NQR_line_MHz": 2.32}, "O4": {"Vzz_1e21_V_per_m2": 13.1, "asymmetry": 0.7, "isotope": "17O", "quadrupole_coupling_size_MHz": 8.12, "highest_NQR_line_MHz": 2.26}, "O5": {"Vzz_1e21_V_per_m2": -5.47, "asymmetry": 0.77, "isotope": "17O", "quadrupole_coupling_size_MHz": 3.38, "highest_NQR_line_MHz": 0.93}}}, "ground_state": {"method": "r²SCAN", "program": "dft", "energy_above_hull_meV_per_atom": 14, "magnetic_order": "none"}, "run_times": {"this_property": ["r²SCAN single point with electric field gradients (11 atoms, 256 k-points): 59 s on 4 vCPUs (Intel Xeon)."]}}